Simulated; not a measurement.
{"formula": "NiSb2F8·6H2O", "space_group": "P2_1/c", "property": "magnetic ground state among collinear orders", "method": {"name": "r²SCAN+U+rVV10 (U = 2.4 eV on Ni)", "program": "dft", "known_error": "On oxides and halides with a U in our tests, it told rightly whether a magnet has a net moment or is an antiferromagnet in 158 of 184, missed measured ordered moments by 0.3 μB on average, and gave an order to 10 of 11 that really have none. Its competing phases and elements may have used any of our builds. Put on one zero, their energies agreed within 0.13 meV per atom in nine of ten, but about one magnetic run in fifty ended in another state."}, "notes": ["The moments are spins alone, and a site's is that within a sphere whose radius is about 0.4 of its atom's shortest bond.", "The values with spin–orbit coupling rest on a further run, with no atom moved and the spins started along c. All the others leave it out.", "This is the lowest state found from nine collinear starts.", "In our tests on five chlorides and bromides, the gap in r²SCAN with a U was up to 1.5 eV too narrow. We have tested no fluoride, whose gap may be several eV too narrow."], "caution": "Some of these results are doubtful; see the notes after them.", "values": {"magnetic_order": "ferromagnetic", "kind_of_order_is_decided_in_this_method": false, "net_moment_μB_per_formula_unit": 2.0, "magnetisation_T": 0.082, "site_moments_μB": {"Ni": 1.74}, "with_spin_orbit": {"sizes_of_spin_moments_μB": {"Ni": 1.74}, "net_spin_moment_μB_per_formula_unit": 2.0}, "without_it_on_the_same_k_points": {"sizes_of_spin_moments_μB": {"Ni": 1.74}, "net_spin_moment_μB_per_formula_unit": 2.0}}, "structure": {"cell": {"a": 4.841, "b": 17.904, "c": 7.407, "beta": 117.7}, "sites": [["Ni", "2a", 0, 0, 0], ["Sb", "4e", 0.3426, 0.2131, 0.4583], ["O", "4e", 0.051, 0.0692, 0.795], ["O", "4e", 0.1468, 0.5865, 0.3845], ["O", "4e", 0.4505, 0.0218, 0.2276], ["H", "4e", 0.1514, 0.5878, 0.8075], ["H", "4e", 0.1877, 0.113, 0.8364], ["H", "4e", 0.2621, 0.6275, 0.4757], ["H", "4e", 0.2882, 0.5664, 0.3347], ["H", "4e", 0.4327, 0.0548, 0.3286], ["H", "4e", 0.4497, 0.0235, 0.6965], ["F", "4e", 0.2092, 0.7178, 0.8704], ["F", "4e", 0.4159, 0.1809, 0.229], ["F", "4e", 0.435, 0.1843, 0.8594], ["F", "4e", 0.4513, 0.0969, 0.5311]], "relaxed_in": "r²SCAN+U+rVV10 (U = 2.4 eV on Ni)", "starting_structure": "a calculated one from the Materials Project"}, "ground_state": {"method": "r²SCAN+U+rVV10", "program": "dft", "energy_above_hull_meV_per_atom": 0}, "notes_on_the_results": {"notes": ["The lowest orders that were compared lie within 1 meV per magnetic atom of each other, so in this method the crystal would order only below about 10 K, if at all, unless other pairs of spins couple more strongly.", "The magnetic order is undecided, since the lowest states are too close to rank with confidence. One of them has opposed spins and no net moment, and the values are for another."]}}